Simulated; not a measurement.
{"material": "amorphous Al₀.₈La₀.₂O₁.₅ on GaN", "family": "amorphous insulators on GaN and silicon carbide", "design": {"channel": "GaN", "host": "Al", "guest": "La", "share": 0.2, "nitrogen": 0}, "what": "one cell of amorphous Al₀.₈La₀.₂O₁.₅", "formula": "Al37La9O69", "method": "Quenched from the melt with the learned potential PET-MAD, which also gave the vibrations, and relaxed with its cell in r²SCAN (our DFT code). The gap with vibrations is from one snapshot, so its difference from the gap at rest is noisy. A gap is at Γ. It passes over one filled level for every 20 anions, and up to as many empty ones that are spread over fewer than ten atoms. Our DFT code is version 0.2.0, and VASP is version 6.6.1, in our patched build r10. PET-MAD gives forces in two ways, as the gradient of its energy and by a quicker direct prediction, which needn't agree with it. This cell was quenched with the gradient, and the glasses in the method's own check against measurements with the direct forces. The optical permittivity is from r²SCAN in VASP.", "check_against_measurements": {"summary": "Barriers for holes were compared with 18 photoemission values from three groups, mostly of simple oxides on GaN. A change of insulator within one group's values was 0.63 eV off, against 1.03 eV for predicting no change, but among the metal oxides alone it was hardly better than predicting no change. Barriers for electrons failed the same check (1.6 eV off, no better than no change), and oxynitrides, the interface's own dipole and the other properties are unchecked.", "properties": {"barrier for holes": {"bar": "missed, with an error in a change of 0.63 eV, where 0.5 was allowed and predicting no change gives 1.03", "least_change_taken_as_resolved": "0.65 eV"}}, "failed": {"barrier for electrons": "an error in a change of 1.63 eV, against a bar of 0.50 and 1.60 for predicting no change"}}, "known_limit": "Against 12 measured cases on GaN and SiC, ten of this method's conduction edges were within about 0.8 eV, as often high as low. MgO's was about 3 eV too low, and that of an oxide of Al and Ti 1.5 eV too high. So a change in the barrier for electrons between insulators was no better than predicting none.", "caveats": ["By our own rule, a cell is partly crystallised if its cations' strongest Bragg peak is over half a perfect crystal's. Glassy ones have 0.15 to 0.4 of it, and some lie between.", "The hybrid's gaps of these glasses can miss those of real films by about 2 eV either way. Silica's is 9.9 eV against a measured 8.9 (Afanas'ev and Stesmans, 2000), and MgO's barriers on GaN are 2.3 eV for holes and 0.1 for electrons, against a measured 1.2 and 2.8 (Supardan and colleagues, 2019)."], "quench_ps": 13.8, "partly_crystallised": false, "density_g_cm3": 3.753, "optical_permittivity_zz": 2.915, "gap_ev": {"r2scan": 4.487, "hse06": 5.552, "dielectric_dependent_pbe0": 7.195, "dielectric_dependent_pbe0_with_vibrations": 6.826}, "cations": {"Al": {"anions_around": 4.297, "median_bond_angstrom": 1.785}, "La": {"anions_around": 7.667, "median_bond_angstrom": 2.54}}, "largest_force_left_ev_angstrom": 0.021, "structure_from_learned_potential": {"lattice_angstrom": [[11.412, 0.0, 0.0], [0.0, 11.412, 0.0], [0.0, 0.0, 11.412]], "sites_fractional": [["O", 0.9087, 0.0087, 0.8353], ["Al", 0.1841, 0.034, 0.678], ["O", 0.6801, 0.3382, 0.6224], ["O", 0.8883, 0.5634, 0.2619], ["Al", 0.0464, 0.5877, 0.8006], ["O", 0.2599, 0.1117, 0.0527], ["La", 0.0223, 0.7993, 0.0701], ["La", 0.3749, 0.9152, 0.0551], ["Al", 0.434, 0.6391, 0.0382], ["O", 0.9783, 0.4386, 0.0683], ["O", 0.7077, 0.723, 0.2621], ["Al", 0.1918, 0.8011, 0.8552], ["O", 0.0834, 0.6058, 0.417], ["Al", 0.7774, 0.0134, 0.7497], ["O", 0.0381, 0.6343, 0.6551], ["La", 0.2363, 0.3368, 0.1275], ["Al", 0.2474, 0.6603, 0.203], ["Al", 0.9993, 0.4012, 0.9193], ["O", 0.5069, 0.3908, 0.7865], ["Al", 0.4266, 0.4793, 0.2676], ["O", 0.44, 0.6127, 0.6568], ["O", 0.1721, 0.1171, 0.8118], ["O", 0.3485, 0.3, 0.3302], ["O", 0.917, 0.5093, 0.8377], ["O", 0.5136, 0.7604, 0.9861], ["Al", 0.507, 0.9873, 0.7599], ["O", 0.0387, 0.0463, 0.6272], ["O", 0.9333, 0.4408, 0.524], ["Al", 0.0365, 0.9085, 0.3576], ["O", 0.186, 0.8856, 0.9817], ["O", 0.131, 0.4709, 0.8568], ["Al", 0.1333, 0.0717, 0.1326], ["O", 0.4668, 0.8623, 0.6736], ["O", 0.4789, 0.6177, 0.1945], ["O", 0.7037, 0.1467, 0.8274], ["O", 0.7704, 0.1652, 0.0673], ["O", 0.3874, 0.5108, 0.4258], ["Al", 0.6761, 0.2012, 0.6826], ["Al", 0.9288, 0.0993, 0.5333], ["O", 0.8079, 0.7457, 0.8191], ["O", 0.3943, 0.3094, 0.5845], ["Al", 0.3628, 0.7461, 0.6818], ["Al", 0.8435, 0.5047, 0.1158], ["O", 0.0947, 0.8402, 0.4764], ["Al", 0.8416, 0.9598, 0.27], ["Al", 0.1867, 0.7212, 0.446], ["La", 0.7364, 0.4266, 0.4237], ["O", 0.9231, 0.8205, 0.2872], ["O", 0.4782, 0.1132, 0.4427], ["O", 0.8011, 0.1243, 0.6251], ["O", 0.1114, 0.949, 0.2261], ["Al", 0.7982, 0.5993, 0.8681], ["O", 0.5164, 0.8667, 0.231], ["O", 0.0293, 0.0657, 0.0162], ["Al", 0.5914, 0.3539, 0.1581], ["Al", 0.0217, 0.1159, 0.864], ["O", 0.1803, 0.8895, 0.7308], ["O", 0.3071, 0.0609, 0.5932], ["O", 0.4199, 0.0605, 0.2315], ["O", 0.4035, 0.0337, 0.8661], ["Al", 0.297, 0.1418, 0.9042], ["Al", 0.0436, 0.5362, 0.2778], ["O", 0.3036, 0.7134, 0.0738], ["Al", 0.3219, 0.3739, 0.4666], ["Al", 0.887, 0.0687, 0.0665], ["O", 0.0936, 0.6478, 0.1824], ["O", 0.4386, 0.3842, 0.1322], ["O", 0.9182, 0.9962, 0.4134], ["O", 0.5405, 0.1156, 0.672], ["La", 0.6696, 0.7476, 0.6613], ["O", 0.7287, 0.413, 0.1385], ["La", 0.6959, 0.8251, 0.9869], ["O", 0.6162, 0.5416, 0.5528], ["Al", 0.4244, 0.1608, 0.5778], ["Al", 0.559, 0.7253, 0.2762], ["O", 0.11, 0.1988, 0.213], ["La", 0.3156, 0.4639, 0.755], ["O", 0.3331, 0.292, 0.9162], ["O", 0.8447, 0.9244, 0.1032], ["O", 0.0502, 0.3861, 0.3164], ["Al", 0.7504, 0.1754, 0.2284], ["O", 0.4147, 0.5181, 0.949], ["Al", 0.0526, 0.359, 0.4747], ["Al", 0.4799, 0.6004, 0.5075], ["O", 0.9817, 0.2587, 0.8808], ["Al", 0.9715, 0.5869, 0.5276], ["O", 0.5183, 0.7292, 0.4283], ["Al", 0.6485, 0.1528, 0.9727], ["O", 0.1862, 0.3929, 0.5333], ["O", 0.5941, 0.21, 0.232], ["O", 0.7033, 0.0257, 0.2762], ["O", 0.5789, 0.2848, 0.0017], ["Al", 0.9808, 0.2343, 0.2955], ["O", 0.7963, 0.8997, 0.6379], ["O", 0.2909, 0.6974, 0.8066], ["Al", 0.6095, 0.4579, 0.692], ["O", 0.5698, 0.4253, 0.3074], ["O", 0.2698, 0.5104, 0.2292], ["O", 0.8264, 0.274, 0.3171], ["O", 0.588, 0.0216, 0.0456], ["La", 0.3948, 0.9077, 0.4278], ["O", 0.2983, 0.7503, 0.5441], ["O", 0.8042, 0.624, 0.0215], ["Al", 0.5672, 0.0132, 0.2011], ["O", 0.2683, 0.7578, 0.3197], ["O", 0.9078, 0.1013, 0.2199], ["Al", 0.4686, 0.3721, 0.9407], ["O", 0.0039, 0.2128, 0.4543], ["O", 0.847, 0.6677, 0.4823], ["O", 0.6813, 0.5621, 0.7788], ["Al", 0.8377, 0.6965, 0.33], ["O", 0.0566, 0.7248, 0.8713], ["La", 0.9802, 0.8414, 0.6774], ["Al", 0.4549, 0.1885, 0.3119], ["O", 0.6463, 0.9313, 0.8068]]}, "structure_after_r2scan": {"lattice_angstrom": [[11.889, -0.326, 0.29], [-0.326, 11.408, -0.184], [0.29, -0.184, 10.955]], "sites_fractional": [["O", 0.882, 0.0255, 0.8547], ["Al", 0.179, 0.0479, 0.6735], ["O", 0.6793, 0.3398, 0.6105], ["O", 0.8933, 0.5684, 0.2656], ["Al", 0.0559, 0.5954, 0.7983], ["O", 0.2685, 0.1054, 0.0547], ["La", 0.0088, 0.7791, 0.0879], ["La", 0.3833, 0.9102, 0.0381], ["Al", 0.4427, 0.639, 0.038], ["O", 0.9647, 0.4414, 0.0627], ["O", 0.6986, 0.6653, 0.3246], ["Al", 0.1811, 0.835, 0.8682], ["O", 0.0765, 0.6098, 0.4154], ["Al", 0.7705, 0.0223, 0.7474], ["O", 0.0502, 0.6466, 0.6515], ["La", 0.2407, 0.3198, 0.14], ["Al", 0.2509, 0.6554, 0.2113], ["Al", 0.9967, 0.4064, 0.9084], ["O", 0.5102, 0.3867, 0.7881], ["Al", 0.4332, 0.4795, 0.2633], ["O", 0.4038, 0.6143, 0.6648], ["O", 0.1853, 0.142, 0.8052], ["O", 0.3449, 0.2703, 0.3265], ["O", 0.9241, 0.5187, 0.8313], ["O", 0.5241, 0.752, 0.9667], ["Al", 0.512, 0.9884, 0.75], ["O", 0.0297, 0.0763, 0.6535], ["O", 0.9358, 0.4387, 0.5235], ["Al", 0.0203, 0.9083, 0.3654], ["O", 0.1718, 0.899, 0.0148], ["O", 0.1304, 0.4801, 0.8492], ["Al", 0.1311, 0.0487, 0.1087], ["O", 0.4724, 0.8662, 0.6523], ["O", 0.4987, 0.6097, 0.188], ["O", 0.6941, 0.1499, 0.8176], ["O", 0.7756, 0.1621, 0.0536], ["O", 0.3876, 0.4941, 0.4293], ["Al", 0.674, 0.2027, 0.6707], ["Al", 0.929, 0.1097, 0.5385], ["O", 0.8145, 0.7482, 0.8172], ["O", 0.3797, 0.2998, 0.5899], ["Al", 0.3613, 0.7588, 0.6908], ["Al", 0.8408, 0.5056, 0.1176], ["O", 0.0786, 0.8472, 0.4851], ["Al", 0.8473, 0.9706, 0.263], ["Al", 0.171, 0.7308, 0.4656], ["La", 0.7265, 0.4306, 0.4061], ["O", 0.9018, 0.8201, 0.2968], ["O", 0.4821, 0.1109, 0.4393], ["O", 0.7978, 0.1285, 0.6188], ["O", 0.0834, 0.9428, 0.2243], ["Al", 0.8068, 0.6017, 0.8667], ["O", 0.5688, 0.8475, 0.2152], ["O", 0.0348, 0.0771, 0.9921], ["Al", 0.5924, 0.3466, 0.1584], ["Al", 0.0247, 0.1273, 0.8352], ["O", 0.1453, 0.9181, 0.7492], ["O", 0.3037, 0.0541, 0.5848], ["O", 0.4357, 0.0291, 0.2301], ["O", 0.4044, 0.0359, 0.8558], ["Al", 0.3026, 0.1399, 0.9012], ["Al", 0.0384, 0.5331, 0.2727], ["O", 0.3269, 0.7189, 0.0906], ["Al", 0.3166, 0.3566, 0.464], ["Al", 0.8888, 0.0639, 0.0299], ["O", 0.1077, 0.6338, 0.1742], ["O", 0.4479, 0.3772, 0.1278], ["O", 0.9168, 0.0055, 0.4142], ["O", 0.539, 0.1189, 0.6637], ["La", 0.6754, 0.7461, 0.6575], ["O", 0.7267, 0.4155, 0.1552], ["La", 0.6931, 0.8319, 0.9857], ["O", 0.5981, 0.5451, 0.5655], ["Al", 0.423, 0.1573, 0.5781], ["Al", 0.5708, 0.7123, 0.2854], ["O", 0.1083, 0.1826, 0.2037], ["La", 0.3169, 0.437, 0.7614], ["O", 0.3402, 0.2896, 0.922], ["O", 0.8513, 0.9202, 0.0959], ["O", 0.0553, 0.3848, 0.303], ["Al", 0.7586, 0.1763, 0.2195], ["O", 0.411, 0.5147, 0.95], ["Al", 0.0525, 0.3624, 0.4703], ["Al", 0.4686, 0.5914, 0.5177], ["O", 0.9822, 0.2671, 0.8528], ["Al", 0.9704, 0.5847, 0.5356], ["O", 0.4988, 0.7207, 0.4327], ["Al", 0.6522, 0.1564, 0.9718], ["O", 0.1838, 0.3838, 0.5274], ["O", 0.5985, 0.2, 0.2244], ["O", 0.7117, 0.0291, 0.2755], ["O", 0.5874, 0.2885, 0.996], ["Al", 0.9809, 0.2293, 0.2842], ["O", 0.8036, 0.9045, 0.6362], ["O", 0.3116, 0.7828, 0.8391], ["Al", 0.6148, 0.4542, 0.6954], ["O", 0.5588, 0.4122, 0.3125], ["O", 0.2875, 0.5095, 0.2279], ["O", 0.8315, 0.2786, 0.3138], ["O", 0.5941, 0.0188, 0.0373], ["La", 0.3943, 0.8995, 0.437], ["O", 0.2734, 0.7709, 0.5696], ["O", 0.8106, 0.6273, 0.0279], ["Al", 0.5829, 0.0024, 0.2006], ["O", 0.26, 0.7584, 0.3341], ["O", 0.9049, 0.1081, 0.2016], ["Al", 0.4721, 0.3726, 0.951], ["O", 0.0033, 0.2157, 0.4486], ["O", 0.8539, 0.6689, 0.5102], ["O", 0.6927, 0.5589, 0.7805], ["Al", 0.8358, 0.6909, 0.3533], ["O", 0.065, 0.7304, 0.879], ["La", 0.9686, 0.8422, 0.6907], ["Al", 0.4568, 0.1724, 0.303], ["O", 0.6409, 0.9305, 0.7946]]}, "run_times": ["r²SCAN and HSE06 on the channel's crystal in our DFT code (4 atoms): 11 s on 16 vCPUs (Intel Xeon).", "melt and quench of the insulator on the channel with PET-MAD, 10 runs (302 atoms): 1,534 to 2,166 s each on 16 vCPUs (AMD EPYC, Intel Xeon).", "r²SCAN relaxation of the stack in our DFT code, 10 runs (392 atoms): 335 to 728 s each on 16 vCPUs (AMD EPYC, Intel Xeon).", "melt, quench and vibrations of the glass with PET-MAD, on its energy's gradient, 6 runs (115 atoms): 4,424 to 4,764 s each on 4 vCPUs (AMD EPYC).", "r²SCAN relaxation of the glass in our DFT code, 6 runs (115 atoms): 152 to 346 s each on 16 vCPUs (Intel Xeon).", "levels of the glass in our DFT code, once with HSE06 and twice with dielectric-dependent PBE0, 6 runs (115 atoms): 181 to 581 s each on 16 vCPUs (AMD EPYC, Intel Xeon)."]}